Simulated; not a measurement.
{"title": "The resistivity that dilute Y adds to Al", "method": "Plane-wave PAW DFT in our DFT code, at 570 eV with a Fermi–Dirac smearing of 0.1 eV. In a small cell of 64 sites, r²SCAN relaxed each defect from one or more shaken starts with no symmetry, and the lowest end was searched for lower electronic and magnetic states in each functional but LAK, which is run without spin, and only where r²SCAN finds no moment. A moment that gains under 0.01 eV is dropped. That form, and up to two within 0.2 eV of it, were then relaxed with their symmetry held in a large cell of 216 sites at the crystal's own lattice, which chose between them. The resistivity is that of a lone defect in the infinite metal, to all orders in the large cell's self-consistent potential (on 4×4×4 k-points), and is averaged over its equivalent sites and orientations. One at.% is one defect for each 100 of the crystal's atoms. PBEsol, RPBE and LAK take the same structure, scaled to their own volume of the crystal. It's the cold, dilute limit, with no phonons, clusters or Kondo effect, and with no spin–orbit coupling unless that is named.", "our tests": "In our r²SCAN tests on about ten symmetric defects in six good metals, a denser mesh or a smearing of 0.04 eV changed the resistivity by at most 2%, and a cell of half the size by at most 4% (or 5% for one very weak scatterer). On 28 impurities' places, about twice as many fresh starts of the same kinds found nothing lower by more than about 0.01 eV, but other kinds of start often did. The functionals' spread is no bound on the error. Where H, B, C, N, O, F, P, S, Cl or Ar stands for a host atom, it was also searched from farther off that site. That found a lower form or pair at about one site in five, as their records say. Other guests had that search only in a few roomy hosts. About 600 of the searched sites also had a wider search in VASP, which led to a still lower form or pair at about 4% of them, so some of the rest probably have one too.", "lab check": "This method passed its lab check on elemental metals. The main method differed from the measured residual resistivities of 67 solutes and vacancies, in 12 elemental metals, by 30% on average, where our limit for passing is 35%. The 6 vacancies were off by a factor of 1.6 on average (5 too high), and the 12 solutes in cobalt by a factor of 1.6 on average (11 too low). The worst was a magnetic solute, too low by a factor of 4.9 in r²SCAN, but within a quarter in three other functionals. The main method differed from 6 less certain values, among them Ru's only two, by a factor of 2.3 on average. We found no measurement for Rh, Ir or a compound.", "host": {"formula": "Al", "structure": "fcc", "space group": "Fm-3m (225)", "a, b and c in r²SCAN, Å": [3.995, 3.995, 3.995]}, "defects": [{"defect": "Y on the Al site", "the added resistivity in the dilute limit, in µΩ·cm per at.%, as a mean over directions": {"r²SCAN": 4.98, "PBEsol": 4.56, "RPBE": 4.36, "LAK": 5.03}, "the methods' range, as % of their mean": 14, "that resistivity from the small cell, in r²SCAN": {"relaxed": 5.02, "with the host's atoms left on their sites": 5.37}, "the relaxed defect, in r²SCAN": {"nearest atoms' distances from it, Å (and those of their sites in the perfect crystal)": ["12 Al at 2.93 (2.83)"], "largest move of a host atom, Å": 0.11, "swelling of the crystal at a fixed number of sites, Å³, from the stress": 19.3}, "search": {"starts": 1}}], "series": ["The resistivity of Y in place of an atom in conductors for wiring", "The resistivity of foreign atoms on the Al site of Al"], "structures, in r²SCAN": {"crystal": {"primitive vectors, Å": [[0.0, 1.9977, 1.9977], [1.9977, 0.0, 1.9977], [1.9977, 1.9977, 0.0]], "atoms, Å": ["Al 0 0 0"], "supercell, in primitive vectors": [[6, 0, 0], [0, 6, 0], [0, 0, 6]]}, "Y on the Al site": {"place in the crystal, Å": [0.0, 0.0, 0.0], "nearest atoms, from there": ["Y 0 0 0", "Al 2.075 2.075 0", "Al -2.075 -2.075 0", "Al 2.075 0 2.075", "Al 0 -2.075 2.075", "Al -2.075 0 -2.075", "Al 0 2.075 -2.075", "Al 0 2.075 2.075", "Al -2.075 0 2.075", "Al -2.075 2.075 0", "Al 0 -2.075 -2.075", "Al 2.075 0 -2.075", "Al 2.075 -2.075 0", "Al 0 0 3.99", "Al 0 3.99 0", "Al -3.99 0 0", "Al 3.99 0 0", "Al 0 -3.99 0", "Al 0 0 -3.99"]}}, "run_times": ["r²SCAN relaxation of the perfect crystal in our DFT code (1 atoms): 3 s on 8 vCPUs (AMD EPYC).", "r²SCAN relaxations from several starts, without symmetry, in our DFT code (64 atoms): 260 s on 16 vCPUs (Intel Xeon).", "r²SCAN search for lower electronic states in our DFT code (64 atoms): 68 s on 16 vCPUs (Intel Xeon 6975P-C).", "PBEsol stresses of the perfect crystal, for its volume, in our DFT code (1 atoms): 5 s on 8 vCPUs (AMD EPYC).", "PBEsol search for lower electronic states in our DFT code (64 atoms): 56 s on 16 vCPUs (Intel Xeon).", "RPBE stresses of the perfect crystal, for its volume, in our DFT code (1 atoms): 6 s on 8 vCPUs (AMD EPYC).", "RPBE search for lower electronic states in our DFT code (64 atoms): 43 s on 16 vCPUs (Intel Xeon 6975P-C).", "r²SCAN relaxation in our DFT code (216 atoms): 64 s on 16 vCPUs (Intel Xeon 6975P-C).", "r²SCAN residual resistivity in our DFT code, 3 runs (64 to 216 atoms): 47 to 220 s each on 16 vCPUs (AMD EPYC, Intel Xeon).", "PBEsol residual resistivity in our DFT code (216 atoms): 533 s on 16 vCPUs (Intel Xeon).", "RPBE residual resistivity in our DFT code (216 atoms): 332 s on 16 vCPUs (Intel Xeon).", "LAK stresses of the perfect crystal, for its volume, in our DFT code (1 atoms): 6 s on 8 vCPUs (AMD EPYC).", "LAK residual resistivity in our DFT code (216 atoms): 159 s on 16 vCPUs (AMD EPYC).", "r²SCAN single point on the perfect supercell in our DFT code, 2 runs (64 to 216 atoms): 6 to 13 s each on 16 vCPUs (AMD EPYC).", "PBEsol single point on the perfect supercell in our DFT code (216 atoms): 13 s on 16 vCPUs (AMD EPYC).", "RPBE single point on the perfect supercell in our DFT code (216 atoms): 14 s on 16 vCPUs (AMD EPYC).", "r²SCAN stresses of the perfect crystal, for its volume, in our DFT code (1 atoms): 4 s on 8 vCPUs (AMD EPYC)."]}